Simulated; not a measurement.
{"formula": "GaAsO3", "space_group": "Cm", "property": "Raman spectrum", "method": {"name": "harmonic modes at Γ, from force constants, Born charges and Raman tensors by perturbation theory in r²SCAN, with Placzek's formula for a powder's areas at 532 nm and 300 K, off resonance", "program": "The DFT code, with our own scripts for the modes, their symmetries and their areas", "known_error": "In our tests on 40 insulators, half of 110 measured Raman lines were met within 1.4%, and nine in ten within 7%; the line of largest area was the one that is measured strongest in 8 of 10 crystals (whose spectra we took from memory), and no efficiency was set against a measured one."}, "notes": ["Strongest means of largest area. Widths aren't calculated, and a narrow line may stand taller.", "Only a few kinds of bond are examined in naming a mode's motion, so it may also stretch others.", "Polar modes are given at their transverse frequencies, with only the Raman area that is scattered within about 15 cm⁻¹ of those. Their longitudinal and oblique waves scatter at other frequencies, and are left out of the lines, the total and the shares.", "Stability away from Γ wasn't calculated.", "The remaining notes are on the crystal's structure and ground state.", "The gap in r²SCAN is typically 20 to 30% too narrow, by our tests."], "caution": "Some of these results are doubtful; see the notes after them.", "values": {"lines_allowed_by_symmetry": 12, "strongest_line_cm-1": 486, "strongest_line_percent_of_area": 28, "strongest_line_efficiency_1e-9_per_cm_per_sr": 93, "total_efficiency_1e-9_per_cm_per_sr": 340, "lines": [{"frequency_cm-1": 215, "symmetry": "A″", "area_percent_of_strongest": "<1", "kinetic_energy_and_motion": "O 97%"}, {"frequency_cm-1": 216, "symmetry": "A′", "area_percent_of_strongest": 16, "kinetic_energy_and_motion": "Ga 51%, As 41%"}, {"frequency_cm-1": 225, "symmetry": "A″", "area_percent_of_strongest": 11, "kinetic_energy_and_motion": "Ga 46%, As 40%"}, {"frequency_cm-1": 238, "symmetry": "A′", "area_percent_of_strongest": 18, "kinetic_energy_and_motion": "Ga 62%, As 28%"}, {"frequency_cm-1": 308, "symmetry": "A′", "area_percent_of_strongest": 19, "kinetic_energy_and_motion": "O 83%"}, {"frequency_cm-1": 313, "symmetry": "A″", "area_percent_of_strongest": 16, "kinetic_energy_and_motion": "O 83%"}, {"frequency_cm-1": 486, "symmetry": "A′", "area_percent_of_strongest": 100, "kinetic_energy_and_motion": "O 70%, As 29%; stretches Ga–O"}, {"frequency_cm-1": 496, "symmetry": "A″", "area_percent_of_strongest": 44, "kinetic_energy_and_motion": "O 89%; stretches Ga–O"}, {"frequency_cm-1": 506, "symmetry": "A′", "area_percent_of_strongest": 34, "kinetic_energy_and_motion": "O 90%"}, {"frequency_cm-1": 609, "symmetry": "A′", "area_percent_of_strongest": 5, "kinetic_energy_and_motion": "O 93%; stretches Ga–O"}, {"frequency_cm-1": 621, "symmetry": "A″", "area_percent_of_strongest": 4, "kinetic_energy_and_motion": "O 93%; stretches Ga–O and As–O"}, {"frequency_cm-1": 773, "symmetry": "A′", "area_percent_of_strongest": 94, "kinetic_energy_and_motion": "O 96%; stretches Ga–O and As–O"}], "optical_modes_by_where_symmetry_allows_them": {"Raman and infrared": "7A′ + 5A″"}, "mean_electronic_permittivity": 3.83}, "structure": {"cell": {"a": 5.861, "b": 5.495, "c": 3.886, "beta": 94.33}, "sites": [["Ga", "2a", 0, 0, 0], ["As", "2a", 0.3795, 0, 0.6306], ["O", "2a", 0.0774, 0, 0.4819], ["O", "4b", 0.3059, 0.2284, 0.9389]], "relaxed_in": "r²SCAN", "starting_structure": "a calculated one from the Alexandria database"}, "ground_state": {"method": "r²SCAN", "program": "dft", "energy_above_hull_meV_per_atom": 86, "magnetic_order": "none"}, "notes_on_the_results": {"notes": ["The line at 773 cm⁻¹ is 94% as strong as the strongest, so a small error could make them change places.", "In the vibration at 486 cm⁻¹, with the largest move of an atom taken as 0.1 Å, the first-order changes of length include +0.05 to +0.07 Å for As–O (1.81 to 1.82 Å long) and −0.10 to +0.07 Å for Ga–O (1.88 to 2.22 Å long, and changing most at 2.22).", "For the three strongest lines, the sites with at least 15% of the kinetic energy are: O2 (61%) and As (29%) in the A′ line at 486 cm⁻¹; O2 (64%) and O1 (32%) in the A′ line at 773 cm⁻¹; O2 (83%) in the A″ line at 496 cm⁻¹. An element's sites are numbered in the structure's order.", "The remaining notes are on the crystal's structure and ground state.", "In a separate calculation of its elastic constants at 0 K, a strain lowered the structure's energy, so it came out mechanically unstable. These values are for it undistorted.", "The crystal's relaxation moved far from the starting structure."]}, "run_times": {"this_property": ["r²SCAN DFPT Γ-point phonons, permittivity and Born charges with their ground state (5 atoms, 144 k-points, further k-points of its own for the field's response): 28 s on 16 vCPUs (Intel Xeon).", "r²SCAN DFPT Raman tensors and χ⁽²⁾ with their ground state (5 atoms, 4×4×4 k-mesh, 6×6×6 k-mesh for the density and further k-points of its own for the field's response): 22 s on 16 vCPUs (Intel Xeon).", "Together these used 13 vCPU-minutes."]}}